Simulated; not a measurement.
{"formula": "RbK3Cd2Pb2", "space_group": "Pm", "property": "relaxed structure and formation energy", "method": {"name": "r²SCAN", "program": "our DFT code", "known_error": "On alloys and other crystals with few anions or none in our tests, it missed measured formation enthalpies by 0.05 eV per atom and volumes by 1.5% on average. Its competing phases and elements may have used any of our builds. Put on one zero, their energies agreed within 0.13 meV per atom in nine of ten, but about one magnetic run in fifty ended in another state."}, "notes": ["A learned potential took the relaxation's first steps, and DFT finished it. No distortion of lower symmetry was looked for, except any that an order of spins or orbitals brings, so the crystal may be unstable against one.", "The values with spin–orbit coupling rest on a further run, with no atom moved. All the others leave it out. In our tests on six compounds, our DFT code and VASP differed by 0.01 eV per atom on average in the coupling's effect on the formation energy.", "The hull is built from a list of measured and predicted phases of these elements, in the same method. Most of those were relaxed by a learned potential and then loosely by DFT, which in a few left the potential's cell as it was.", "Without spin–orbit coupling, which lowers free atoms of Tl, Pb, Bi and Po, the cohesive energy is too high.", "A label such as K1 counts that element's sites, in the structure's order.", "The formation energy is relative to bcc Rb, bcc K, hcp Cd and fcc Pb.", "Our list of phases has no other structure of this formula, so none was compared.", "Its two gaps alone don't show whether spin–orbit coupling has inverted the bands.", "Without spin–orbit coupling, the gap in r²SCAN of a compound of Pb, Bi or Po can be far wider than the real one, as it is in PbTe and Bi₂Te₃."], "caution": "Some of these results are doubtful; see the notes after them.", "values": {"formation_energy_eV_per_atom": -0.27, "energy_above_hull_meV_per_atom": 3, "cohesive_energy_eV_per_atom": 1.65, "band_gap_eV": 0.17, "gap_is_direct": false, "least_direct_gap_eV": 0.42, "density_g_per_cm3": 4.38, "volume_Å3_per_atom": 39.89, "magnetic_order": "none", "formation_energy_with_spin_orbit_eV_per_atom": -0.286, "band_gap_with_spin_orbit_eV": 0.26, "least_direct_gap_with_spin_orbit_eV": 0.53, "dimensions_of_bonding": 3, "is_polar": true, "nearest_neighbours_Å": {"Cd–Pb": 2.85, "K–Pb": 3.75, "Rb–Pb": 3.82}, "neighbours": {"Rb": "4 Pb (1 at 3.82, 1 at 3.87 and 2 at 3.92 Å), 7 K at 3.86 to 4.73 Å and 4 Cd (2 at 4.00 and 2 at 4.12 Å)", "K1": "4 Pb (1 at 3.75, 1 at 3.79 and 2 at 3.86 Å), 3 Rb (1 at 3.86, 1 at 4.62 and 1 at 4.73 Å), 4 Cd (2 at 4.00 and 2 at 4.28 Å) and 4 K (2 at 4.12 and 2 at 4.14 Å)", "K2": "4 Pb (1 at 3.83, 1 at 3.84 and 2 at 3.93 Å), 4 K (1 at 3.86, 2 at 4.14 and 1 at 4.59 Å), 4 Cd (2 at 3.97 and 2 at 4.16 Å) and 2 Rb at 4.13 Å", "K3": "4 Pb (1 at 3.77, 1 at 3.81 and 2 at 3.83 Å), 4 K (1 at 3.86, 2 at 4.12 and 1 at 4.59 Å), 4 Cd (2 at 3.99 and 2 at 4.25 Å) and 2 Rb at 4.17 Å", "Cd": "2 Pb at 2.85 Å (178° apart), 2 Cd at 3.29 Å, 6 K at 3.97 to 4.28 Å and 2 Rb at 4.00 and 4.12 Å", "Pb1 and Pb2": "2 Cd at 2.85 Å (70° apart), 6 K at 3.75 to 3.93 Å and 2 Rb at 3.82 to 3.92 Å"}, "lowest_mixture_of_other_formulas": [{"formula": "K2CdPb", "space_group": "Cmcm", "share_of_atoms": 0.75, "formation_energy_eV_per_atom": -0.276, "structure_is_from": "the Materials Project"}, {"formula": "Rb2CdPb", "space_group": "Cmcm", "share_of_atoms": 0.25, "formation_energy_eV_per_atom": -0.262, "structure_is_by_analogy": true}], "energy_above_that_mixture_meV_per_atom": 3}, "structure": {"cell": {"a": 6.995, "b": 6.573, "c": 7.16, "beta": 104.21}, "sites": [["Rb", "1a", 0, 0, 0], ["K", "1a", 0.3481, 0, 0.6565], ["K", "1b", 0.0643, 0.5, 0.3601], ["K", "1b", 0.7126, 0.5, 0.6995], ["Cd", "2c", 0.5348, 0.2501, 0.1783], ["Pb", "1a", 0.7941, 0, 0.4548], ["Pb", "1b", 0.2682, 0.5, 0.9085]], "relaxed_in": "r²SCAN", "before_relaxation": {"source": "a calculated one from the Open Quantum Materials Database", "space_group": "Pm", "cell": {"a": 7.043, "b": 6.642, "c": 7.12, "beta": 104.23}, "sites": [["Rb", "1a", 0, 0, 0], ["K", "1a", 0.3524, 0, 0.6518], ["K", "1b", 0.0545, 0.5, 0.3567], ["K", "1b", 0.7021, 0.5, 0.7031], ["Cd", "2c", 0.5292, 0.2504, 0.1776], ["Pb", "1a", 0.7967, 0, 0.4555], ["Pb", "1b", 0.2565, 0.5, 0.9042]]}}, "notes_on_the_results": {"notes": ["With a gap as narrow as this crystal's, r²SCAN can put the wrong valley lowest, as it does in Ge.", "No moments survive from a start with parallel spins.", "The band gap is indirect, from the zone-boundary point k = (0.5, 0, −0.5) to Γ. The least direct gap lies at the zone-boundary point k = (0.5, 0, −0.5). Here k is in the reciprocal axes of the conventional cell."]}, "run_times": {"relaxation_and_ground_state": ["The learned potential PET-MAD, first guess at the structure, which DFT may not use (8 atoms): 10 s on 4 vCPUs (AMD EPYC).", "Our DFT code, r²SCAN single point, 5 runs (8 atoms): from 21 s (36 k-points, spin-polarised, light settings) to 1.8 min (192 k-points) on 4 vCPUs (Intel Xeon), summing to 3.9 min.", "Our DFT code, r²SCAN relaxation, 2 runs (8 atoms): 9 s (126 k-points, 4 steps) and 17 s (64 k-points, 6 steps) on 16 vCPUs.", "Our DFT code, r²SCAN single point with band energies (8 atoms, 80 k-points, bands at 134 k-points): 12 s on 16 vCPUs (AMD EPYC).", "Our DFT code, r²SCAN single point with band energies, 2 runs (8 atoms, 80 k-points): 27 s (bands at 10 k-points) and 43 s (bands at 31 k-points) on 4 vCPUs (Intel Xeon).", "Our DFT code, r²SCAN+SOC single point with band energies, 2 runs (8 atoms, 36 k-points): 12 s (with a search for the band edges over many further k-points) and 23 s (bands at 14 k-points) on 16 vCPUs.", "Together these used 41 vCPU-minutes."]}}